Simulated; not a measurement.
{"title": "SiF₄(g) → SiF₃* + F*, at the two atoms of one dimer (bare Si and bare Si) on otherwise H-covered Si(001)-2×1", "sort": "dissociative adsorption", "process": "epitaxy on Si from the vapour, or its doping, pretreatment or contamination", "equation": "SiF₄(g) → SiF₃* + F*", "surface": "H-covered Si(001)-2×1: rows of dimers, eight to a cell. Each dangling bond bears H, except at the reacting site. The site is the two atoms of one dimer (Si and Si), which are bare. What it costs to uncover a site isn't counted. In the equation, * marks a group on the surface.", "molecules": ["silicon tetrafluoride"], "series": [{"series": "dissociative adsorption, as the reaction changes (crystal: Si; face: (001)-2×1; cover of the other sites: H; at the two atoms of one dimer (bare Si and bare Si))", "what_changes": "the reaction", "here": "SiF₄(g) → SiF₃* + F*"}, {"series": "dissociative adsorption, as the crystal changes (reaction: SiF₄(g) → SiF₃* + F*; face: (001)-2×1; cover of the other sites: H; site: the two atoms of one dimer)", "what_changes": "the crystal", "here": "Si, at the two atoms of one dimer (bare Si and bare Si)"}, {"series": "dissociative adsorption, as the face changes (reaction: SiF₄(g) → SiF₃* + F*; crystal: Si; cover of the other sites: H)", "what_changes": "the face", "here": "(001)-2×1, at the two atoms of one dimer (bare Si and bare Si)"}, {"series": "dissociative adsorption, as the cover of the other sites changes (reaction: SiF₄(g) → SiF₃* + F*; crystal: Si; face: (001)-2×1; at the two atoms of one dimer (bare Si and bare Si))", "what_changes": "the cover of the other sites", "here": "H"}, {"series": "dissociative adsorption, as the site changes (reaction: SiF₄(g) → SiF₃* + F*; crystal: Si; face: (001)-2×1; cover of the other sites: H)", "what_changes": "the site", "here": "at the two atoms of one dimer (bare Si and bare Si)"}], "method": {"slab": "The slab has 7 atomic layers, and was built at the bulk's r²SCAN+rVV10 lattice constants. Its lowest two layers are held, as is the underside's ending of H. The top's reconstruction and cover were chosen, and weren't tested against others. For this record DFT relaxed all but the 64 held atoms of the slab's 158 (Si₁₁₂H₄₆), in a periodic cell of 15.37 by 15.37 Å at 90° (2.36 nm²) that is 27.5 Å high. Any DFT that went into making the slab beforehand, as for its lattice constants, was done in our DFT code, another plane-wave PAW code.", "dft": "Plane-wave PAW DFT in VASP 6.6.1, with a cutoff of 500 eV, the single k-point (0.25, 0.25), Gaussian smearing of 0.02 eV and a dipole correction. Each gas is one molecule in a box, at the same cutoff. The PAW datasets are VASP's F_GW_new, H_GW and Si, whose projectors are applied in real space on slabs. Structures were converged on r²SCAN+rVV10's own forces, to 0.03 eV/Å unless a doubt says otherwise, by our optimiser, in which a learned potential only chooses the next point. Each energy is then a single point from a fresh start, with its total moment held at a whole number. Where a closed shell on a slab had orbitals that polarise easily, or a narrow gap, a start with opposed moments was tried too, and a triplet if that won, if the gap was narrow or, in r²SCAN+rVV10, if one atom had filled and empty levels close together. A molecule with a small gap was tried at other total moments. Other methods began from r²SCAN+rVV10's moments, and on a slab kept an open shell's total. The lowest state is given, and that search can miss a lower one. The values in HSE06-D3(BJ), rev-vdW-DF2 and RPBE are such single points on r²SCAN+rVV10's structures, and not those methods' own minima or saddles. RPBE has no dispersion term, so can put a state that dispersion binds, as it does a large adsorbed molecule, far too high. Short launches in RPBE start each run, seed its spins, and print the charges of r²SCAN+rVV10's orbitals, which they then hold still. Their energies and forces, of which VASP can warn, aren't used.", "search": "Paths were searched with the potential PET-MAD (PET-MAD-S 1.6, learned from r²SCAN without spin), with D3(BJ) added. From 2 choices of reacting atoms it relaxed 100 poses with the bonds half made, tried to climb from 6 of them to saddles, and drove the bonds from 10 other starts, and found 10 paths, repeats included. One of the lowest paths was then tried in DFT. Each saddle has a negative curvature in DFT, and was followed down on both sides. A lower path, or another reaction altogether, may exist. Any barrier between the gas and the path's start wasn't searched for in DFT.", "clusters": "A value “on a cluster” is the slab's in HSE06-D3(BJ), plus the named method's less HSE06-D3(BJ)'s on H12F4Si10, which is cut from each structure around the reacting atoms, with H on its 12 cut bonds. A gas is its own cluster. Those runs are PySCF's, all-electron and scalar-relativistic (X2C), with density fitting and no counterpoise correction. The functionals are in x2c-TZVPPall with added diffuse functions, and the VV10 and rVV10 terms are evaluated on densities that were converged without them. Whatever the cluster leaves out, such as most of a molecule's binding by dispersion, stays the hybrid's. As a test of the cut, the change from r²SCAN+rVV10 to HSE06-D3(BJ) in the barrier differs by 0.02 eV between cluster and slab, or 8% of that value. In six other cases, ωB97M-V's values on a cluster lay a mean 0.07 eV (6%) from its values on the whole slab in our DFT code, mostly binding more, and 0.19 eV (25%) for one adsorption.", "zero_point_terms": "They are harmonic, from the vibrations of 11 atoms at and around the reacting bonds, with all the others held. Each is for r²SCAN+rVV10's own states, and needn't suit a method whose value is between others. DFT's are from central differences of 0.03 Å, which soften the turning of an X–H, so that a free H₂'s or HF's reads up to about 200i cm⁻¹. "}, "known_errors": ["This sort of step missed our check against measurements. Against 3 measured activation energies of hydrides' and HCl's sticking on Si(001) and Ge(001), with zero-point terms added and the lowest of our mechanisms for each, r²SCAN+rVV10 was off by 0.33 eV on average (98% of their mean size), and too low in each. On the same structures the error was 0.26 eV (77%) in HSE06-D3(BJ), 0.21 eV (62%) in rev-vdW-DF2, 0.19 eV (57%) in RPBE. An apparent activation energy of sticking is only a rough measure of the saddle's energy from the gas. These checks, and any counts of repeated searches, are from calculations in our DFT code, another code. On our DFT code's structures for 81 cases, VASP's barriers and energies differed from that code's by a mean 0.016 eV in r²SCAN+rVV10 (1.4% of their mean size), by 0.009 eV or less in HSE06-D3(BJ) and RPBE (under 1%), and by 0.031 eV in rev-vdW-DF2 (3%). In the 38 quickest of 64 cases that were repeated whole, r²SCAN+rVV10's values differed by a median 0.013 eV (1%). But three of those searches ended with another path or site, and had values up to fourfold, or 1.5 eV, apart.", "In 94 random steps of this kind, a second search with two to four times the tries found a path more than 0.1 eV lower, or one with no barrier, in 6, where barriers averaged 1.0 eV. Six slower ones hadn't ended, and neither search can find a mechanism that wasn't among its routes.", "In our DFT code, a finer k-mesh moved barriers and reaction energies by under 0.01 eV on average (under 1%), and by 0.17 eV at most.", "Energies are electronic ones, extrapolated to no smearing, with no zero-point, thermal or entropy terms and no spin–orbit coupling. They hold for this slab and coverage, and the slab's size wasn't varied for this case."], "reacting_bonds": {"site_and_mechanism": "SiF₃ goes to a surface Si atom and F to the other", "bonds_to_form": ["Si159–Si12", "F160–Si11"], "bonds_to_break": ["Si159–F160"]}, "outcome": "One saddle was found on the path.", "values": [{"quantity": "barrier", "definition": "The energy of the saddle less that of the adsorbed complex. The path itself starts 0.04 eV above the latter, and no barrier between those two was calculated.", "eV": {"r²SCAN+rVV10": 0.31, "HSE06-D3(BJ)": 0.33, "rev-vdW-DF2": 0.27, "RPBE": 0.35, "ωB97M-V on a cluster": 0.26}, "agreement": "The slab's 3 methods with dispersion span 0.06 eV, or 19% of r²SCAN+rVV10's value.", "zero_point_term_to_add_eV": {"r²SCAN+rVV10": -0.02}}, {"quantity": "saddle's energy from the gas", "definition": "The energy of the saddle less that of the reactants apart. It's negative where the saddle lies below the gas's level.", "eV": {"r²SCAN+rVV10": 0.03, "HSE06-D3(BJ)": 0.03, "rev-vdW-DF2": 0.03, "RPBE": 0.52, "ωB97M-V on a cluster": -0.03}, "agreement": "The slab's 3 methods with dispersion agree on the sign, and span 0.00 eV.", "zero_point_term_to_add_eV": {"r²SCAN+rVV10": 0.0}}, {"quantity": "reverse barrier", "definition": "The energy of the saddle less that of the path's end.", "eV": {"r²SCAN+rVV10": 2.03, "HSE06-D3(BJ)": 2.07, "rev-vdW-DF2": 1.91, "RPBE": 1.99, "ωB97M-V on a cluster": 2.0}, "agreement": "The slab's 3 methods with dispersion span 0.16 eV, or 8% of r²SCAN+rVV10's value.", "zero_point_term_to_add_eV": {"r²SCAN+rVV10": -0.02}}, {"quantity": "largest rise", "definition": "Each method's own largest rise from one state to a later one, between the reactants and the products, among the states that it calculated. In r²SCAN+rVV10 it's from the adsorbed complex to the saddle.", "eV": {"r²SCAN+rVV10": 0.31, "HSE06-D3(BJ)": 0.33, "rev-vdW-DF2": 0.27, "RPBE": 0.52, "ωB97M-V on a cluster": 0.26}, "agreement": "The slab's 3 methods with dispersion span 0.06 eV, or 19% of r²SCAN+rVV10's value.", "zero_point_term_to_add_eV": {"r²SCAN+rVV10": -0.02}}, {"quantity": "adsorption energy", "definition": "The energy of the adsorbed complex less that of the reactants apart. It's negative where the gas binds, before it reacts. Only places near the reacting sites were searched.", "eV": {"r²SCAN+rVV10": -0.28, "HSE06-D3(BJ)": -0.31, "rev-vdW-DF2": -0.24, "RPBE": 0.17, "ωB97M-V on a cluster": -0.29}, "agreement": "The slab's 3 methods with dispersion agree on the sign, and span 0.07 eV, or 25% of r²SCAN+rVV10's value. RPBE, without dispersion, has the opposite sign to r²SCAN+rVV10.", "zero_point_term_to_add_eV": {"r²SCAN+rVV10": 0.02}}, {"quantity": "reaction energy", "definition": "The energy of the path's end less that of the reactants apart. It's negative where the step releases energy. The product is the minimum in which this path ends, and may not be the lowest.", "eV": {"r²SCAN+rVV10": -1.99, "HSE06-D3(BJ)": -2.04, "rev-vdW-DF2": -1.88, "RPBE": -1.47, "ωB97M-V on a cluster": -2.03}, "agreement": "The slab's 3 methods with dispersion agree on the sign, and span 0.16 eV, or 8% of r²SCAN+rVV10's value. RPBE, without dispersion, has the same sign as r²SCAN+rVV10.", "zero_point_term_to_add_eV": {"r²SCAN+rVV10": 0.02}}], "rate_constants": {"about": "log₁₀ of rates in s⁻¹ over one saddle at one site, by harmonic transition-state theory. Each takes its method's energies, and r²SCAN+rVV10's quantum vibrations of the atoms that the zero-point terms cover, with those under 50 cm⁻¹ raised to that. The spread is that of the methods with dispersion. It isn't the whole error, since tunnelling, other paths, anharmonic motion and the other atoms' entropy are left out. None is given where a barrier is too low for the theory, or from a molecule that the method binds by under 3kT. They haven't been checked against measurements, and aren't rates of growth or etching.", "tables": [{"of": "From the gas over the saddle. It's for a free site and an ideal gas at 1 Torr, and holds while adsorbed molecules mostly desorb again. None is given where they would mostly fill the site.", "rates": [{"celsius": 400, "log10_per_second": {"r²SCAN+rVV10": 1.4, "HSE06-D3(BJ)": 1.5, "rev-vdW-DF2": 1.5, "RPBE": -2.2, "ωB97M-V on a cluster": 1.9}, "spread_in_decades": 0.5}, {"celsius": 600, "log10_per_second": {"r²SCAN+rVV10": 1.7, "HSE06-D3(BJ)": 1.7, "rev-vdW-DF2": 1.7, "RPBE": -1.1, "ωB97M-V on a cluster": 2.0}, "spread_in_decades": 0.3}, {"celsius": 800, "log10_per_second": {"r²SCAN+rVV10": 1.9, "HSE06-D3(BJ)": 1.9, "rev-vdW-DF2": 1.9, "RPBE": -0.4, "ωB97M-V on a cluster": 2.2}, "spread_in_decades": 0.3}, {"celsius": 1000, "log10_per_second": {"r²SCAN+rVV10": 2.0, "HSE06-D3(BJ)": 2.1, "rev-vdW-DF2": 2.1, "RPBE": 0.1, "ωB97M-V on a cluster": 2.3}, "spread_in_decades": 0.3}]}, {"of": "From the adsorbed complex over the saddle. The molecule can desorb instead, so this doesn't rank gases by how readily they react.", "rates": [{"celsius": 400, "log10_per_second": {"r²SCAN+rVV10": 9.7, "HSE06-D3(BJ)": 9.5, "rev-vdW-DF2": 10.0, "RPBE": null, "ωB97M-V on a cluster": 10.1}, "spread_in_decades": 0.6}, {"celsius": 600, "log10_per_second": {"r²SCAN+rVV10": 10.2, "HSE06-D3(BJ)": 10.1, "rev-vdW-DF2": 10.4, "RPBE": null, "ωB97M-V on a cluster": 10.5}, "spread_in_decades": 0.4}, {"celsius": 800, "log10_per_second": {"r²SCAN+rVV10": null, "HSE06-D3(BJ)": 10.4, "rev-vdW-DF2": null, "RPBE": null, "ωB97M-V on a cluster": null}}]}, {"of": "Backwards from the path's end over the saddle.", "rates": [{"celsius": 400, "log10_per_second": {"r²SCAN+rVV10": -2.5, "HSE06-D3(BJ)": -2.7, "rev-vdW-DF2": -1.6, "RPBE": -2.1, "ωB97M-V on a cluster": -2.3}, "spread_in_decades": 1.1}, {"celsius": 600, "log10_per_second": {"r²SCAN+rVV10": 1.0, "HSE06-D3(BJ)": 0.8, "rev-vdW-DF2": 1.7, "RPBE": 1.3, "ωB97M-V on a cluster": 1.2}, "spread_in_decades": 0.9}, {"celsius": 800, "log10_per_second": {"r²SCAN+rVV10": 3.2, "HSE06-D3(BJ)": 3.0, "rev-vdW-DF2": 3.7, "RPBE": 3.4, "ωB97M-V on a cluster": 3.3}, "spread_in_decades": 0.7}, {"celsius": 1000, "log10_per_second": {"r²SCAN+rVV10": 4.7, "HSE06-D3(BJ)": 4.5, "rev-vdW-DF2": 5.2, "RPBE": 4.9, "ωB97M-V on a cluster": 4.8}, "spread_in_decades": 0.7}]}]}, "notes": ["HSE06-D3(BJ)'s exact exchange is on VASP's coarser grid (PRECFOCK = Fast). "], "states": {"about": "All of these are r²SCAN+rVV10's, unless a key names another method. An atom's number is its place in the cell, and a bonded neighbour is any atom within about 1.3 times the sum of the covalent radii, which at a saddle can be a mere contact. Energies count from the surface before the step, with any arriving gas far away. An imaginary wavenumber is from DFT's curvature along a direction that the optimiser's model gave, so its size is roughly a lower limit. A slab's gap and edges are those of the whole thin slab at its k-points, surface states and underside included, so they aren't the material's own. Those points omit Γ, so they can overstate even the slab's gap, and serve only to compare states. Where a molecule has no bound empty level, its LUMO is a state of its box. The dipole is the whole cell's, and is positive where its positive end is on top. Bader's charges are left out where their basins were doubtful, and on a slab with covalent bonds between like atoms, where their signs can mislead. Hirshfeld's are on another scale, and are usually several times smaller. ", "in_order": [{"state": "the surface before the step", "is": "a minimum", "bonded_neighbours_Å": {"Si11": "Si12 2.30, Si23 2.38, Si27 2.38", "Si12": "Si11 2.30, Si28 2.33, Si24 2.33"}, "hirshfeld_charges_e": {"Si11": -0.09, "Si12": 0.09}, "gap_eV": {"r²SCAN+rVV10": 1.17, "HSE06-D3(BJ)": 1.56}, "band_edges_from_the_vacuum_eV": {"r²SCAN+rVV10": {"highest_filled": -5.15, "lowest_empty": -3.98}, "HSE06-D3(BJ)": {"highest_filled": -5.34, "lowest_empty": -3.78}}, "dipole_e_Å": 0.15}, {"state": "the arriving gas", "is": "a molecule of SiF₄", "lengths_Å": {"Si159–F160": 1.56}, "bonded_neighbours_Å": {"Si159": "F163 1.56, F160 1.56, F161 1.56, F162 1.56", "F160": "Si159 1.56"}, "hirshfeld_charges_e": {"Si159": 0.7, "F160": -0.17}, "homo_lumo_gap_eV": {"r²SCAN+rVV10": 10.53, "HSE06-D3(BJ)": 11.53}}, {"state": "the adsorbed complex", "is": "a minimum off the path, the lowest that was found with the gas whole, which may lie at another site", "energy_eV": -0.28, "lengths_Å": {"Si159–F160": 1.56, "Si159–Si11": 3.73, "Si159–H154": 3.09}, "bonded_neighbours_Å": {"Si11": "Si12 2.29, Si27 2.37, Si23 2.38", "H154": "Si10 1.49", "Si159": "F160 1.56, F161 1.56, F163 1.56, F162 1.57", "F160": "Si159 1.56"}, "hirshfeld_charges_e": {"Si11": -0.08, "H154": -0.07, "Si159": 0.66, "F160": -0.17}, "gap_eV": {"r²SCAN+rVV10": 1.15, "HSE06-D3(BJ)": 1.55}, "dipole_e_Å": 0.09}, {"state": "the path's start", "is": "a minimum", "energy_eV": -0.24, "lengths_Å": {"Si159–Si12": 3.95, "F160–Si11": 2.93, "Si159–F160": 1.57}}, {"state": "the saddle", "is": "a saddle", "energy_eV": 0.03, "lengths_Å": {"Si159–Si12": 2.92, "F160–Si11": 2.18, "Si159–F160": 1.65}, "angles_deg": {"F160–Si159–Si12": 81, "Si159–F160–Si11": 116}, "bonded_neighbours_Å": {"Si11": "F160 2.18, Si27 2.32, Si23 2.32, Si12 2.33", "Si12": "Si11 2.33, Si28 2.37, Si24 2.37, Si159 2.92", "Si159": "F161 1.58, F162 1.58, F163 1.58, F160 1.65, Si12 2.92", "F160": "Si159 1.65, Si11 2.18"}, "hirshfeld_charges_e": {"Si11": 0.12, "Si12": -0.08, "Si159": 0.59, "F160": -0.11}, "gap_eV": {"r²SCAN+rVV10": 1.66, "HSE06-D3(BJ)": 2.09}, "dipole_e_Å": -0.13}, {"state": "the path's end", "is": "a minimum", "energy_eV": -1.99, "lengths_Å": {"Si159–Si12": 2.32, "F160–Si11": 1.61, "Si159–F160": 3.99}, "bonded_neighbours_Å": {"Si11": "F160 1.61, Si27 2.36, Si23 2.36, Si12 2.42", "Si12": "Si159 2.32, Si24 2.35, Si28 2.35, Si11 2.42", "Si159": "F163 1.58, F162 1.59, F161 1.59, Si12 2.32", "F160": "Si11 1.61"}, "hirshfeld_charges_e": {"Si11": 0.19, "Si12": -0.01, "Si159": 0.48, "F160": -0.2}, "gap_eV": {"r²SCAN+rVV10": 1.96, "HSE06-D3(BJ)": 2.39}, "dipole_e_Å": -0.19}]}, "structures": {"about": "Positions in Å of the reacting groups and the atoms that hold them, with the vacuum along +z. The slab is periodic in its plane, so two bonded atoms may be printed a cell apart. The minima and saddles are r²SCAN+rVV10's.", "the path's start": "Si11 8.76 7.69 14.50; Si12 10.96 7.69 15.18; Si23 7.79 5.71 13.75; Si24 11.41 5.81 13.79; Si27 7.79 9.66 13.75; Si28 11.41 9.56 13.79; Si159 8.66 7.74 18.39; F160 7.63 7.82 17.21; F161 9.45 6.40 18.31; F162 9.61 8.97 18.33; F163 7.86 7.79 19.73", "the saddle": "Si11 8.66 7.69 14.56; Si12 10.92 7.69 15.13; Si23 7.78 5.70 13.74; Si24 11.42 5.79 13.79; Si27 7.78 9.67 13.74; Si28 11.42 9.58 13.79; Si159 9.53 7.69 17.70; F160 8.23 7.69 16.69; F161 10.26 6.29 17.80; F162 10.27 9.08 17.80; F163 8.71 7.69 19.05", "the path's end": "Si11 8.41 7.69 14.96; Si12 10.83 7.69 14.94; Si23 7.79 5.76 13.76; Si24 11.43 5.75 13.75; Si27 7.79 9.62 13.76; Si28 11.43 9.62 13.75; Si159 11.80 7.69 17.05; F160 7.86 7.69 16.47; F161 12.73 6.42 17.25; F162 12.74 8.95 17.26; F163 10.76 7.69 18.24"}, "run_times": ["relaxations with the learned potential PET-MAD and D3(BJ) (158 atoms): 69 s on 8 vCPUs (AMD EPYC).", "search for the step's paths with the learned potential PET-MAD and D3(BJ) (163 atoms): 2,214 s on 16 vCPUs (AMD EPYC).", "single points of a molecule or a capped cluster in HSE06-D3(BJ), ωB97M-V, r²SCAN+rVV10, in a triple-zeta basis, in PySCF, 2 runs (5 to 21 atoms): 31 to 269 s each on 8 vCPUs (AMD EPYC).", "single points of a molecule or a capped cluster in HSE06-D3(BJ), ωB97M-V, r²SCAN+rVV10, in a triple-zeta basis, in PySCF, 3 runs (26 atoms): 274 to 507 s each on 16 vCPUs (AMD EPYC)."]}